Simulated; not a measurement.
{"formula": "Sr5Cu2Zn5", "space_group": "C2/m", "property": "orbital make-up of the electronic states", "method": {"name": "r²SCAN, with Löwdin's projections of the states", "program": "our DFT code", "known_error": "In our tests on 61 crystals, our DFT code and VASP agreed within 0.05 eV on a centre and 1 point on a share nine times in ten, but another choice of orbitals often changes a share by 10 to 60% of itself, and typically moves a centre by 0.1 eV, or by 0.3 for an early metal's d and 0.7 for a metal's p."}, "notes": ["Our DFT code projects the states on free atoms' orbitals, made orthogonal by Löwdin's method, and our own script averages over energy, so counts and shares are approximate.", "A shell's centre is the mean energy of the middle 80% of its filled states, over all its element's atoms, and its marks are the means around their 10% and 90% points. Its count includes its share of the bonds, so a formally empty shell has one too.", "In our tests against measurement (in arXiv:1505.05245 and arXiv:2007.11150), r²SCAN put the d states of Zn and Cd 1.6 to 3.2 eV too high.", "Energies are from the Fermi level, and states are counted down to −12 eV, or −17 for Zn 3d. A shell may have gaps between its marks, so its centre is a mean and needn't be a level. Weight in a distant band can pull a mark far out, and the centre too.", "Densities of states are of both spins, and are converged to about 5%, except beside narrow peaks and in dips. Those at the Fermi level are averaged over about 0.1 eV, so beside a steep edge they take in its tail.", "The empty d shell of Sr is projected on for the shares, and not for the counts.", "The d shell of Sr is wide enough to take in part of the neighbours' states, so its weight at the Fermi level can be too high."], "caution": "Some of these results are doubtful; see the notes after them.", "structure": {"cell": {"a": 16.534, "b": 4.267, "c": 12.062, "beta": 129.43}, "sites": [["Sr", "2a", 0, 0, 0], ["Sr", "4i", 0.3067, 0, 0.4173], ["Sr", "4i", 0.3796, 0, 0.1824], ["Cu", "4i", 0.3899, 0, 0.7387], ["Zn", "2c", 0, 0, 0.5], ["Zn", "4i", 0.0694, 0, 0.3244], ["Zn", "4i", 0.2967, 0, 0.8427]], "relaxed_in": "r²SCAN", "starting_structure": "a calculated one from the Alexandria database"}, "values": {"filled_shells": {"Cu 3d": {"electrons_per_atom": 9.9, "centre_eV": -3.09, "lower_mark_eV": -3.4, "upper_mark_eV": -2.9}, "Zn 3d": {"electrons_per_atom": 10.0, "centre_eV": -7.41, "lower_mark_eV": -7.6, "upper_mark_eV": -7.1}}, "states_at_the_fermi_level_per_eV_per_atom": 0.59, "mean_states_per_eV_per_atom_in_ranges_from_the_fermi_level": {"−1.5 to 0 eV": 0.47, "−0.3 to 0 eV": 0.59, "0 to 0.3 eV": 0.72, "0 to 1.5 eV": 0.74}, "shares_at_the_fermi_level_percent": {"Sr 4d": 53, "Cu 3d": 2, "the rest": 45}, "states_at_the_fermi_level_per_eV_per_atom_of_its_element": {"Sr 4d": 0.75, "Cu 3d": 0.055, "Zn 3d": 0.005}}, "ground_state": {"method": "r²SCAN", "program": "our DFT code", "energy_above_hull_meV_per_atom": 58, "magnetic_order": "none"}, "notes_on_the_results": {"notes": ["Within 1.5 eV of the Fermi level the density of states, per eV and atom and averaged over about 0.1 eV, is highest (0.90) at +0.70 eV. Within 1.5 eV of the Fermi level it is lowest (0.21) at the lower end of that range.", "The rest of the states lies in shells that aren't named, such as most elements' outer s, or in no orbital, as between the atoms. At the Fermi level it is so large that the named shells are a poor description. Most metals' empty p shells aren't projected on, so their neighbours' counts and shares take in part of that weight."]}, "run_times": {"this_property": ["Our DFT code, r²SCAN single point with density of states, 2 runs (12 atoms, 9×9×9 k-mesh, 16×16×16 k-mesh for the density of states): 5.8 to 7.8 min each on 16 vCPUs (AMD EPYC).", "Of these, the runs added for the analysis of the shells (methods run: r²SCAN) used 94 vCPU-minutes.", "Of these, the runs added for the analysis of the Fermi level (methods run: r²SCAN) used 2.1 vCPU-hours.", "A calculation may also rest on runs that weren't added for it."]}}